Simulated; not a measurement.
{"formula": "ZnMnAl4Se8", "space_group": "C2", "property": "electronic permittivity and Born charges", "method": {"name": "HSE06 perturbation theory, with the ions held, on the structure from r²SCAN, in its magnetic order and averaged over that order's domains", "program": "dft", "known_error": "In our tests of HSE06 on 15 magnetic insulators, beside four in which it gave no value or didn't finish, the electronic permittivity was typically 6% from the measured one, and no crystal's mean error was much over 10%, except in two compounds of Eu, whose values were 20 and 51% too high."}, "notes": ["The indices and the reflectance, at normal incidence, hold well below the gap and above the vibrations, and the polarisability is by Clausius and Mossotti's relation. A single permittivity is a mean over directions, and the single index and the reflectance follow from the mean electronic permittivity. The principal indices are listed lowest first, and the birefringence is their spread.", "Tensors have x along a and y in the plane of a and b, and a Born tensor is that of the atom at its site's listed position, with a row for each direction of the field. An element's sites are numbered in the structure's order.", "The structure's stability wasn't tested in HSE06.", "The remaining notes are on the crystal's structure and ground state.", "r²SCAN can choose the wrong magnetic order, or give one to a crystal that really has none."], "caution": "Some of these results are doubtful; see the notes after them.", "values": {"electronic_permittivity": 5.42, "refractive_index": 2.33, "principal_refractive_indices": [2.326, 2.326, 2.332], "birefringence": 0.007, "reflectance_below_the_gap": 0.159, "electronic_polarisability_Å3_per_formula_unit": 49.1, "electronic_permittivity_tensor": [[5.41, 0, 0], [0, 5.44, 0], [0, 0, 5.41]], "born_charges_e": [{"site": "Zn", "mean": 2.1, "tensor": [[2.26, 0, -0.28], [0, 1.79, 0], [0.26, 0, 2.25]]}, {"site": "Mn", "mean": 1.91, "tensor": [[2.02, 0, -0.24], [0, 1.66, 0], [0.27, 0, 2.03]]}, {"site": "Al1", "mean": 2.51, "tensor": [[2.63, 0, 0.45], [0, 2.36, 0], [-0.45, 0, 2.54]]}, {"site": "Al2", "mean": 2.53, "tensor": [[2.56, 0, 0.46], [0, 2.38, 0], [-0.46, 0, 2.65]]}, {"site": "Al3", "mean": 2.5, "tensor": [[2.27, -0.02, -0.11], [-0.04, 2.96, -0.05], [0.11, 0.03, 2.27]]}, {"site": "Se1", "mean": -1.79, "tensor": [[-1.38, 0.58, -0.13], [0.58, -1.79, 0.08], [-0.06, 0.12, -2.2]]}, {"site": "Se2", "mean": -1.72, "tensor": [[-1.35, 0.57, -0.11], [0.54, -1.74, 0.09], [-0.09, 0.09, -2.07]]}, {"site": "Se3", "mean": -1.74, "tensor": [[-2.09, 0.11, 0.08], [0.13, -1.77, -0.54], [0.12, -0.59, -1.36]]}, {"site": "Se4", "mean": -1.77, "tensor": [[-2.17, 0.1, 0.06], [0.03, -1.76, -0.57], [0.11, -0.56, -1.37]]}]}, "structure": {"cell": {"a": 7.966, "b": 10.873, "c": 7.969, "beta": 89.98}, "sites": [["Zn", "2a", 0, 0, 0], ["Mn", "2b", 0, 0.5009, 0.5], ["Al", "2a", 0, 0.5012, 0], ["Al", "2b", 0, 0.9996, 0.5], ["Al", "4c", 0.2494, 0.7504, 0.247], ["Se", "4c", 0.0031, 0.1305, 0.2554], ["Se", "4c", 0.0057, 0.6341, 0.7608], ["Se", "4c", 0.2402, 0.8665, 0.5027], ["Se", "4c", 0.2437, 0.3704, 0.0057]], "relaxed_in": "r²SCAN", "starting_structure": "a guess, made by putting other elements into another crystal's structure, and relaxing or resizing it with learned potentials"}, "ground_state": {"method": "r²SCAN", "program": "dft", "energy_above_hull_meV_per_atom": 1, "magnetic_order": "antiferromagnetic"}, "notes_on_the_results": {"notes": ["Those differ slightly, which adds to the error of any difference between the runs, and can by itself fail a check.", "The field's k-mesh was a little too coarse. So HSE06's response is corrected by half of the change that PBEsol+U shows from that mesh to a converged one, since HSE06's electronic permittivity changed by about that share in our tests. Uncorrected, the mean electronic permittivity is 5.33.", "The remaining notes are on the crystal's structure and ground state.", "Without a U, the gap in r²SCAN of a compound with moments on an open d shell can be several times too narrow."]}, "run_times": {"this_property": ["HSE06 single point (28 atoms, 12 k-points, spin-polarised): 3.7 min on 16 vCPUs (Intel Xeon).", "HSE06 DFPT permittivity and Born charges with their ground state (28 atoms, 12 k-points, spin-polarised): 57 min on 32 vCPUs (AMD EPYC).", "PBEsol+U single point, 2 runs (28 atoms, spin-polarised): 24 s (16 k-points) and 95 s (60 k-points) on 16 vCPUs (Intel Xeon).", "PBEsol+U single point with band energies, 3 runs (28 atoms, 60 k-points, spin-polarised): from 2.1 min (bands at 30 k-points) to 3.0 min (bands at 79 k-points) on 16 vCPUs (Intel Xeon), summing to 7.4 min.", "PBEsol+U DFPT permittivity and Born charges with their ground state (28 atoms, 12 k-points, spin-polarised): 13 min on 16 vCPUs (Intel Xeon).", "PBEsol+U DFPT permittivity and Born charges with their ground state (28 atoms, 24 k-points, further k-points of its own for the field's response, spin-polarised): 8.8 min on 16 vCPUs (Intel Xeon).", "Together these used 40 vCPU-hours."]}}